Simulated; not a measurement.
{"formula": "Lu2W3O12", "space_group": "C2/c", "property": "band gap", "method": {"name": "HSE06, without phonons or spin–orbit coupling, but for the values that name the coupling", "program": "dft"}, "notes": ["HSE06's band edges were sought on its k-mesh, at points where the ground state's bands lie at or near their edges, and where its own levels pointed to a narrower gap. So a place that symmetry doesn't fix is usually taken from those bands, and is only rough.", "The change that spin–orbit coupling makes to the gap is from HSE06 made self-consistent with it.", "Coordinates of k are in the reciprocal axes of the conventional cell."], "structure": {"cell": {"a": 7.497, "b": 11.179, "c": 11.154, "beta": 109.21}, "sites": [["Lu", "8f", 0.1661, 0.1234, 0.0919], ["W", "4e", 0, 0.8699, 0.25], ["W", "8f", 0.1478, 0.3902, 0.5548], ["O", "8f", 0.0517, 0.2806, 0.4399], ["O", "8f", 0.0636, 0.4618, 0.9217], ["O", "8f", 0.1307, 0.0483, 0.4575], ["O", "8f", 0.1304, 0.2073, 0.8954], ["O", "8f", 0.1726, 0.0379, 0.7216], ["O", "8f", 0.2243, 0.3147, 0.7048]], "relaxed_in": "r²SCAN", "starting_structure": "a calculated one from the Materials Project"}, "values": {"band_gap_eV": 5.24, "gap_type": "indirect", "valence_top_at": "near k = (0.26, 1, 0.12)", "conduction_bottom_at": "Γ", "least_direct_gap_eV": 5.3, "least_direct_gap_at": "zone-boundary point k = (0, 1, 0)", "band_gap_with_spin_orbit_eV": 5.21, "least_direct_gap_with_spin_orbit_eV": 5.28}, "ground_state": {"method": "r²SCAN", "program": "dft", "energy_above_hull_meV_per_atom": 0, "band_gap_eV": 4.16, "band_gap_with_spin_orbit_eV": 4.12, "magnetic_order": "none"}, "notes_on_the_results": {"on_the_method": {"known_error": "In our tests on 35 oxides of early transition metals to which it gave over 4 eV, HSE06's gap was always wider than the measured one, mostly an edge of absorption, by 1.0 eV on average."}}, "run_times": {"this_property": ["HSE06 single point with band energies, 2 runs (34 atoms, 12 k-points): 27 s (bands at 1 k-point) and 33 s (bands at 6 k-points) on 16 vCPUs (AMD EPYC).", "HSE06+SOC single point with band energies (34 atoms, 12 k-points, bands at 1 k-point): 1.7 min on 32 vCPUs (AMD EPYC).", "Together these used 70 vCPU-minutes."]}}